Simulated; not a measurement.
{"formula": "Y(SeO3)F", "space_group": "P2_1/m", "property": "point defect", "of": {"defect": "O vacancy", "site": ["O", "2e", 0.0777, 0.25, 0.4796]}, "method": {"name": "DD-RSH-CAM supercell at one k-point, with the atoms held where r²SCAN left them after a search in PBEsol, and corrected for its size", "program": "VASP 6.6.1, with our DFT code for the band gap and the permittivities, and pydefect 0.10.1 for the correction", "known_error": "Seven anion vacancies' levels were 0.2 eV from measured ones on average."}, "notes": ["Charges from +2 to −2 were calculated, in a supercell of 48 atoms whose images lie 9.6 Å apart. There, at one mean-value k-point, away from Γ, VASP relaxed twelve defect structures with PBEsol, and then, with r²SCAN, the best at each charge that the defect held. A relaxation stops, often at its first step in the second functional, once it is predicted to gain under 4 meV more in the first or 8 meV in the second, and that gain is counted. One that runs out of steps may have up to 50 meV left. The size correction (after Kumagai and Oba) uses a static permittivity of 4.9 to 10.1 by axis. Of two sites it is on the one that is lowest at a charge of +2, by 0.44 eV in PBEsol. Its other charges were started only there, and on another site its levels may differ.", "Only the nearest neighbours are listed, so longer bonds may be left out.", "In our tests on nine oxides of Zn, Cd or main-group metals, DD-RSH-CAM's gap was always wider than the measured one, by 0.7 eV on average. So this gap may be too wide, and levels may lie nearer one edge or both than is given.", "The remaining notes are on the crystal's structure and ground state.", "A real form can lie above another if it is made at high pressure or temperature. DFT can also misrank two forms, as r²SCAN puts rutile above anatase, and hcp Co above bcc.", "The gap in r²SCAN is typically 20 to 30% too narrow, by our tests."], "caution": "Some of these results are doubtful; see the notes after them.", "values": {"host_band_gap_eV": 7.67, "stable_charges": null, "transition_levels": [{"charges": "+2/+1", "above_valence_band_eV": 2.57, "below_conduction_band_eV": 5.1}, {"charges": "+1/0", "above_valence_band_eV": 3.36, "below_conduction_band_eV": 4.31}, {"charges": "0/-2", "above_valence_band_eV": null, "below_conduction_band_eV": null}]}, "structure": {"cell": {"a": 4.387, "b": 7.013, "c": 6.562, "beta": 95.62}, "sites": [["Y", "2e", 0.0397, 0.25, 0.1326], ["Se", "2e", 0.8175, 0.25, 0.6486], ["O", "2e", 0.0777, 0.25, 0.4796], ["O", "4f", 0.0564, 0.574, 0.1806], ["F", "2e", 0.5392, 0.25, 0.1412]], "relaxed_in": "r²SCAN", "starting_structure": "a calculated one from the Materials Project"}, "ground_state": {"method": "r²SCAN", "program": "our DFT code", "energy_above_hull_meV_per_atom": 11, "magnetic_order": "none"}, "notes_on_the_results": {"notes": ["VASP then ran DD-RSH-CAM on five of the defect's structures and on the perfect cell, with the atoms held. Those are the states that were stable in r²SCAN or might become so, and the hybrid hasn't tested any other charge. The valence-band top is the perfect cell's highest level, moved by r²SCAN's step from its k-point to the true top, and the gap of 7.7 eV is DD-RSH-CAM's by our DFT code. DD-RSH-CAM's share of exact exchange falls from 100% at short range to 36% at long range, which is the inverse of the crystal's electronic permittivity, and is half way between at 0.4 Å.", "The study in r²SCAN has these doubts. At a charge of −2, but for the move of the conduction-band bottom to HSE06's, electrons are bound hardly more deeply than in the perfect crystal, if at all, and may lie on the host. So that charge isn't counted. Whether a charge more negative than 0 is stable isn't known, since that turns on an energy that this method can't give. The hybrid ran only on its structures, so a level beside a charge of −2 isn't settled here either.", "As the Fermi level rises through the gap, the defect's charge seems to go from +2 to +1, then 0, then −2. (+2/+1) lies 2.57 eV above the valence-band top and 5.10 eV below the conduction-band bottom. (+1/0) lies 3.36 eV above the valence-band top and 4.31 eV below the conduction-band bottom. (0/−2) isn't settled, and came out 6.00 eV above the valence-band top and 1.67 eV below the conduction-band bottom. It takes more than one electron at once (negative U), and there the charge −1 lies 0.32 eV higher.", "Counting from the valence-band top, the study from r²SCAN's energies, in HSE06's gap of 5.5 eV, has (+2/+1) at 1.34 eV; (+1/0) at 2.07 eV; (0/−2) at 4.25 eV. That puts (+2/+1) 4.16 eV, (+1/0) 3.43 eV and (0/−2) 1.25 eV below HSE06's conduction-band bottom. Not all of that study's levels are settled.", "At a charge of +2, one O atom nearby moves 1.1 Å towards the site, and then has 2 Se at 1.83 to 1.90 Å. At a charge of +1, with one unpaired electron and 57% of the atoms' spin on one Se, its nearest Se (at first 1.67 Å away) moves about 0.15 Å outwards. At a charge of 0, its nearest Se (at first 1.67 Å away) moves about 0.15 Å inwards. At a charge of −2, one Se atom nearby moves 1.8 Å, into the empty site, and then has 1 O at 1.83 Å.", "At a charge of +2, DD-RSH-CAM leaves a force of 3.5 eV/Å, net of any in the perfect cell, on an atom, so that state might gain up to some tenths of an eV by relaxing.", "The remaining notes are on the crystal's structure and ground state.", "Another structure of this formula, one from the Materials Project in space group P2_1/c, lies 7 meV per atom below the crystal."]}, "run_times": {"this_property": ["Our DFT code, r²SCAN DFPT permittivity and Born charges with their ground state (12 atoms, 48 k-points, further k-points of its own for the field's response): 23 s on 4 vCPUs (Intel Xeon).", "Our DFT code, RPA@r²SCAN dielectric matrix at one q-point with its ground state (12 atoms, 2 k-points, 838 empty bands, 150 eV screening cutoff): 14 s on 16 vCPUs (Intel Xeon).", "Our DFT code, DD-RSH-CAM single point (12 atoms, 24 k-points): 31 s on 16 vCPUs (Intel Xeon).", "Our DFT code, DD-RSH-CAM's screened stand-in single point with band energies (12 atoms, 24 k-points, bands at 3 k-points): 68 s on 16 vCPUs (Intel Xeon).", "Our DFT code, r²SCAN single point (12 atoms, 48 k-points): 6 s on 4 vCPUs (Intel Xeon 6975P-C).", "Our DFT code, HSE06 single point with band energies (12 atoms, 24 k-points, bands at 3 k-points): 42 s on 16 vCPUs (Intel Xeon).", "Our DFT code, r²SCAN single point with band energies (12 atoms, 84 k-points, bands at 4 k-points): 10 s on 4 vCPUs (Intel Xeon 6975P-C).", "Our DFT code, r²SCAN DFPT Γ-point phonons, permittivity and Born charges with their ground state (12 atoms, 48 k-points, further k-points of its own for the field's response): 40 s on 4 vCPUs (AMD EPYC 9R45).", "pydefect, finite-size charge corrections, 17 runs: 2 to 3 s each on 4 vCPUs, summing to 40 s.", "Its runs, timed or not, include those on the perfect crystal, and the semilocal search for the defect's structures."]}}